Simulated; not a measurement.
{"formula": "NaCuPS4", "space_group": "I4/mcm", "property": "refractive index and optical absorption", "method": {"name": "r²SCAN by independent particles, moved to HSE06's gap, without excitons, local fields, phonons or spin–orbit coupling", "program": "dft", "known_error": "We have no test on magnets, and in our tests on 54 other crystals with direct gaps over 1.2 eV, it missed the refractive index measured below the gap by 3% on average."}, "notes": ["The onsets share the error of HSE06's gap. In our tests on 44 magnetic insulators of 3d metals, HSE06 missed the measured gap, mostly an edge of absorption, by 0.7 eV on average, and was usually too wide.", "The remaining notes are on the crystal's structure and ground state.", "r²SCAN can choose the wrong magnetic order, or give one to a crystal that really has none."], "caution": "Some of these results are doubtful; see the notes after them.", "structure": {"cell": {"a": 7.357, "c": 12.062}, "sites": [["Na", "4a", 0, 0, 0.25], ["Cu", "4d", 0, 0.5, 0], ["P", "4b", 0, 0.5, 0.25], ["S", "16l", 0.1507, 0.6507, 0.1404]], "relaxed_in": "r²SCAN", "starting_structure": "a calculated one, made by putting other elements into a structure from the Materials Project or the Crystallography Open Database and relaxing it with the learned potential PET-OMat"}, "values": {"refractive_index_at_long_wavelengths": 2.55, "electronic_permittivity": 6.53, "refractive_index_at_589_nm": 1.0, "refractive_index_at_589_nm_by_polarisation": {"across c": 0.97, "along c": 1.13}, "birefringence_at_long_wavelengths": 0.686, "birefringence_at_589_nm": 0.157, "abbe_number": null, "onset_of_direct_absorption_at_1_per_μm_eV": 1.77, "onset_above_band_gap_eV": 0.11, "onset_of_direct_absorption_at_10_per_μm_eV": 1.83, "direct_absorption_at_589_nm_per_μm": 55, "efficiency_of_an_ideal_solar_cell_0.5_μm_thick_by_direct_absorption_percent": 19.5}, "ground_state": {"method": "r²SCAN", "program": "dft", "energy_above_hull_meV_per_atom": 9, "magnetic_order": "antiferromagnetic"}, "notes_on_the_results": {"notes": ["Every transition is moved up by 1.12 eV, which makes the least direct gap 1.67 eV, as in HSE06. That is also its band gap, to within 0.02 eV.", "The transition across r²SCAN's least direct gap is forbidden or nearly so: its Kane energy 2|p|²/m is under 0.01 eV. The first transition at that point whose mean Kane energy is 1 eV or more lies 1.78 eV higher.", "The polarisations' onsets lie close together: their spread, from where one reaches 1 per μm to where all do, is 0.04 eV.", "Up to 9 eV, the mean ε₂, smoothed by 0.1 eV, has peaks of 20 at 1.9 eV, 5.4 at 3.5 eV, 2.2 at 4.4 eV and 7.2 at 7.8 eV.", "Light of 589 nm lies above the direct gap, so the index there is the real part of a complex one, which we haven't tested and which can change fast with the wavelength. The mean index doesn't rise from 656 nm to 486, where it is 5.85 and 1.47, so it has no Abbe number.", "Sunlight (AM1.5G) offers 23.8 mA/cm² above the band gap of 1.66 eV, of which a film 500 nm thick on a mirror, with no reflection at its front, absorbs 15.8. With only the radiative loss of a perfect absorber with that gap, a film's efficiency would be 19.5%. That is as uncertain as the absorption near the edge.", "The shift exceeds the gap that it corrects, so the strength of the absorption near the edge is uncertain. Where that absorption is strong, the index is uncertain too, even at long wavelengths. In a magnet one shift for all transitions is crude, and those within an ion's own shell, which colour many such crystals, are missing. Local fields, which are strong in a molecule or a molecular ion, would lower the index most along its bonds, and can halve the birefringence.", "The remaining notes are on the crystal's structure and ground state.", "Without a U, the gap in r²SCAN of a compound with moments on an open d shell can be several times too narrow."]}, "run_times": {"this_property": ["HSE06 single point with band energies (28 atoms, 18 k-points, bands at 6 k-points, spin-polarised): 44 s on 32 vCPUs (Intel Xeon).", "r²SCAN single point with independent-particle optics (28 atoms, 75 k-points, 235 bands, k·p interpolation between the k-points, spin-polarised): 98 s on 16 vCPUs (Intel Xeon).", "r²SCAN single point with independent-particle optics (28 atoms, 75 k-points, 1 k-point for the optics, 41 empty bands, spin-polarised): 19 s on 16 vCPUs (AMD EPYC).", "Together these used 55 vCPU-minutes."]}}